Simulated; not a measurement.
{"formula": "CsYHgSe3", "space_group": "Cmcm", "property": "an insulator's quasiparticle gap, with spin–orbit coupling", "method": {"name": "G₀W₀ with spin–orbit coupling, starting from the crystal as relaxed in r²SCAN+rVV10", "program": "dft", "run_in": "G₀W₀ with spin–orbit coupling", "as_run": ["G₀W₀ from r²SCAN, by the DFT code, on the structure that r²SCAN+rVV10 relaxed in the DFT code, with the screening's full dependence on frequency and without phonons. Each band edge is then moved as spin–orbit coupling moves it in r²SCAN."], "by_quantity": ["band gap, least direct gap: G₀W₀ from r²SCAN, plus r²SCAN's shift by spin–orbit coupling"], "in_general": "One step of many-body perturbation theory corrects the band edges, usually r²SCAN's. With elements beyond Ni, each then moves as spin–orbit coupling moves it in r²SCAN. Excitons and phonons are left out. On 23 heavy-atom crystals it missed measured gaps by 0.2 eV on average and 0.9 at worst, mostly too wide. Beyond those, CsF's was 0.8 too narrow. Copper's filled d levels make gaps about 1 eV too narrow, probably partly because our basis is incomplete. The DFT code calculates the quasiparticle levels, and r²SCAN's with and without the coupling. Our own scripts extrapolate the first in plane waves and k-points, interpolate them onto the crystal's denser bands, and add the coupling's effect.", "caveats": ["No parameter was fitted to measurement, but r²SCAN is G₀W₀'s usual start here because it came nearest to measured gaps in tests, which may have included this crystal."]}, "notes": ["G₀W₀ from r²SCAN, by the DFT code, on the structure that r²SCAN+rVV10 relaxed in the DFT code, with the screening's full dependence on frequency and without phonons. Each band edge is then moved as spin–orbit coupling moves it in r²SCAN."], "values": {"band_gap_by_G₀W₀_plus_r²SCAN's_shift_by_spin–orbit_coupling_in_eV": 2.74, "least_direct_gap_by_G₀W₀_plus_r²SCAN's_shift_by_spin–orbit_coupling_in_eV": 2.74, "excess_of_the_least_direct_gap_over_the_band_gap_by_G₀W₀_plus_r²SCAN's_shift_by_spin–orbit_coupling_in_eV": 0}, "structure": {"cell": {"a": 4.237, "b": 15.836, "c": 11.044}, "sites": [["Cs", "4c", 0, 0.2563, 0.25], ["Y", "4a", 0, 0, 0], ["Hg", "4c", 0, 0.549, 0.25], ["Se", "4c", 0, 0.9401, 0.25], ["Se", "8f", 0, 0.3777, 0.5401]], "relaxed_in": "r²SCAN+rVV10", "starting_structure": "a measured one from the Crystallography Open Database"}, "notes_on_the_results": {"notes": ["Band gap in G₀W₀, with spin–orbit coupling: 2.74 eV, direct, at Γ. Without the coupling the band gap is 2.83 eV. The steps and the error that follow are of that gap.", "In r²SCAN without rVV10, G₀W₀'s two edge states lie 1.88 eV apart. With bare exact exchange in place of r²SCAN's exchange and correlation they would lie 7.7 eV apart, so screening takes back 4.9 eV. The quasiparticles' weights Z are 0.77 at the top and 0.80 at the bottom.", "Convergence: 20 k-points, with the screening and the empty bands cut off at 100 eV, give an unconverged 2.70 eV. Extrapolating the mesh, from 10 and 20 points, changes that by +0.03 eV. Extrapolating the basis, by runs with harder PAW files and cutoffs of up to 260 eV on a coarser mesh, and by a remainder that is fitted to higher cutoffs in small cells, changes it by +0.10 eV. The numerical error is about ±0.06 eV, mostly from the basis."], "on_the_method": {"caveats": ["The numerical error is about ±0.06 eV, mostly from the basis."], "uncertainty_of_the_calculation": {"band gap": "0.06 eV"}}}, "run_times": {"this_calculation": ["G₀W₀@r²SCAN quasiparticle energies with their ground state, 3 runs (12 atoms): from 35 s (4 k-points, 929 bands, 100 eV screening cutoff) to 75 s (4 k-points, 993 bands, 105 eV screening cutoff) on 4 vCPUs (AMD EPYC), summing to 2.9 min.", "G₀W₀@r²SCAN quasiparticle energies with their ground state, 2 runs (12 atoms): 28 s (20 k-points, 929 bands, 100 eV screening cutoff) and 49 s (4 k-points, 1,871 bands, 165 eV screening cutoff) on 16 vCPUs (AMD EPYC).", "G₀W₀@r²SCAN quasiparticle energies with their ground state (12 atoms, 4 k-points, 3,615 bands, 260 eV screening cutoff): 97 s on 60 vCPUs (AMD EPYC).", "r²SCAN+rVV10 single point with band energies (12 atoms, 24 k-points, bands at 8 k-points): 10 s on 4 vCPUs (AMD EPYC).", "r²SCAN single point, 2 runs (12 atoms): 8 s (24 k-points) and 15 s (120 k-points) on 4 vCPUs (AMD EPYC).", "r²SCAN single point with band energies (12 atoms, 24 k-points, bands at 49 k-points): 21 s on 16 vCPUs (Intel Xeon).", "r²SCAN single point with band energies (12 atoms, 24 k-points, bands at 4 k-points): 8 s on 4 vCPUs (AMD EPYC).", "r²SCAN+SOC single point with band energies (12 atoms, 24 k-points, with a search for the band edges over many further k-points): 21 s on 16 vCPUs (Intel Xeon).", "Together these used 2.4 vCPU-hours."]}}